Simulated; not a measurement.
{"formula": "Zn2TiO4", "space_group": "P4_322", "property": "vacancy", "of": {"defect": "O vacancy", "site": ["O", "8d", 0.0244, 0.2646, 0.2503], "charge": 0}, "method": {"name": "r²SCAN supercell, relaxed in a fixed cell", "program": "dft", "known_error": "In 25 pure metals the vacancy's energy was 0.3 eV from the measured one on average and up to 1.1 eV off, and O's in twelve oxides 0.8 eV and up to 1.9; no alloy or metallic compound was checked, and of magnetic compounds only two oxides, whose O vacancies were 0.3 and 0.9 eV too high."}, "notes": ["It is in a supercell of 112 atoms that repeats every 11.9 Å.", "In the compound the chemical potential of O is at most its element's, and wherever it is lower, the vacancy costs less by as much.", "Only the neutral defect was calculated, though in a crystal with a gap a charged one may cost less.", "An element's sites are numbered in the order in which the structure lists them.", "The remaining notes are on the crystal's structure and ground state.", "The gap in r²SCAN is typically 20 to 30% too narrow, by our tests."], "structure": {"cell": {"a": 5.999, "c": 8.38}, "sites": [["Zn", "4a", 0, 0.2432, 0], ["Zn", "4c", 0.2534, 0.2534, 0.625], ["Ti", "4b", 0.5, 0.2376, 0], ["O", "8d", 0.0244, 0.2646, 0.2503], ["O", "8d", 0.265, 0.4844, 0.0168]], "relaxed_in": "r²SCAN", "starting_structure": "a measured one from the Crystallography Open Database"}, "values": {"formation_energy_with_its_atom_put_in_its_element_eV": 4.67, "the_same_with_no_atom_moved_eV": 5.44, "element_as": "O₂ molecules", "change_of_net_moment_muB": 0.0}, "ground_state": {"method": "r²SCAN", "program": "dft", "energy_above_hull_meV_per_atom": 13, "magnetic_order": "none"}, "notes_on_the_results": {"notes": ["Of the sites that DFT relaxed, the cheapest is O1.", "Relaxing moves the nearest atoms: 1 Ti by 0.29 Å outwards; 3 Zn by 0.10 to 0.68 Å inwards. The distances that shorten by 0.4 Å or more, to under 3.6 Å, are 1 Zn–Zn from 3.50 to 2.54 Å and 1 O–Zn from 3.70 to 3.12 Å.", "The crystal's gap in r²SCAN is 2.79 eV, and the vacancy leaves 2.0 electrons in it, about 0.9 eV above the valence band.", "A learned potential (PET-OMat) gave DFT its first guesses. It also pushed the atoms around this vacancy to look for other minima, and the lowest that it reached in that way led DFT to the same energy as another starting structure. From the undistorted crystal, DFT reached the same energy. Also relaxed: O2, 0.46 eV higher (its largest move is Zn's 0.72 Å, its shortest new contact is Zn–Zn at 2.55 Å and its highest filled level lies about 1.1 eV above the valence band)."]}, "run_times": {"this_property": ["The learned potential PET-OMat, relaxations of a supercell with a vacancy (111 atoms, 2 defect positions): 81 s on 16 vCPUs (AMD EPYC).", "r²SCAN relaxation in a fixed cell, 6 runs (2×2×2 k-mesh): from 59 s (112 atoms, 6 steps) to 2.2 min (111 atoms, 15 steps) on 16 vCPUs (AMD EPYC), summing to 9.5 min.", "r²SCAN single point, 13 runs (111 atoms): from 25 s (2×2×2 k-mesh) to 1.7 min (2×2×2 k-mesh, spin-polarised) on 16 vCPUs (AMD EPYC), summing to 13 min.", "r²SCAN single point, 2 runs (28 atoms): 10 s (32 k-points) and 14 s (64 k-points) on 4 vCPUs (AMD EPYC).", "Together these used 6.3 vCPU-hours.", "Its runs, timed or not, include those on the perfect crystal, but not any shared ones behind its element's energy."]}}